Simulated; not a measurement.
{"material": "amorphous Nd₀.₆Sc₀.₄O₁.₅ on 4H-SiC", "family": "amorphous insulators on GaN and silicon carbide", "design": {"channel": "4H-SiC", "host": "Nd", "guest": "Sc", "share": 0.4, "nitrogen": 0}, "what": "one periodic stack of amorphous Nd₀.₆Sc₀.₄O₁.₅ and 4H-SiC(0001), with two interfaces", "formula": "Nd23Sc15C120H24O69Si120", "method": "Quenched from the melt with the learned potential PET-MAD, and partly relaxed in r²SCAN (our DFT code) with the channel's inner planes held. The barriers use this stack's line-up, HSE06 edges for the channel, and dielectric-dependent PBE0 edges for the vibrating glass. The channel is two mirrored halves, whose backs are capped with hydrogen and face each other across a gap.", "check_against_measurements": {"summary": "Barriers for holes were compared with 18 photoemission values from three groups, mostly of simple oxides on GaN. A change of insulator within one group's values was 0.63 eV off, against 1.03 eV for predicting no change, but among the metal oxides alone it was hardly better than predicting no change. Barriers for electrons failed the same check (1.6 eV off, no better than no change), and oxynitrides, the interface's own dipole and the other properties are unchecked.", "properties": {"barrier for holes": {"bar": "missed, with an error in a change of 0.63 eV, where 0.5 was allowed and predicting no change gives 1.03", "least_change_taken_as_resolved": "0.65 eV"}}, "failed": {"barrier for electrons": "an error in a change of 1.63 eV, against a bar of 0.50 and 1.60 for predicting no change"}}, "known_limit": "Against 12 measured cases on GaN and SiC, ten of this method's conduction edges were within about 0.8 eV, as often high as low. MgO's was about 3 eV too low, and that of an oxide of Al and Ti 1.5 eV too high. So a change in the barrier for electrons between insulators was no better than predicting none. Where our DFT code holds a lanthanide's 4f shell in the core, it uses pslibrary's PAW files with an added f projector. That projector was set by agreement with VASP, so a repeat in VASP isn't wholly independent.", "caveats": ["The learned potential treated Nd as La. DFT has Nd with its 4f shell in the core, so the edges leave out any 4f levels.", "By our own rule, a cell is partly crystallised if its cations' strongest Bragg peak is over half a perfect crystal's. Glassy ones have 0.15 to 0.4 of it, and some lie between.", "The hybrid's gaps of these glasses can miss those of real films by about 2 eV either way. Silica's is 9.9 eV against a measured 8.9 (Afanas'ev and Stesmans, 2000), and MgO's barriers on GaN are 2.3 eV for holes and 0.1 for electrons, against a measured 1.2 and 2.8 (Supardan and colleagues, 2019)."], "quench_ps": 13.8, "partly_crystallised": false, "strongest_bragg_peak_of_the_cations": 0.299, "barriers_ev": {"electrons": 0.563, "holes": 1.609}, "r2scan_gap_at_one_k_point_ev": 1.231, "largest_force_left_ev_angstrom": 0.155, "structure_from_learned_potential": {"lattice_angstrom": [[9.228, 5.328, 0.0], [-9.228, 5.328, 0.0], [0.0, 0.0, 46.684]], "sites_fractional": [["Si", 0.9979, 0.4972, 0.5864], ["Si", 0.1669, 0.8356, 0.5875], ["Si", 0.9992, 0.0016, 0.5885], ["Si", 0.1661, 0.3345, 0.5874], ["Si", 0.3328, 0.6682, 0.5871], ["Si", 0.3332, 0.1689, 0.588], ["Si", 0.5025, 0.5043, 0.589], ["Si", 0.6687, 0.8363, 0.5872], ["Si", 0.4987, 0.0057, 0.5845], ["Si", 0.6676, 0.3357, 0.5844], ["Si", 0.8361, 0.667, 0.5873], ["Si", 0.8297, 0.1678, 0.5874], ["C", 0.1657, 0.6671, 0.5736], ["C", 0.3308, 0.0026, 0.573], ["C", 0.1667, 0.1677, 0.5741], ["C", 0.3347, 0.5017, 0.5741], ["C", 0.5003, 0.836, 0.5734], ["C", 0.4988, 0.336, 0.5741], ["C", 0.6685, 0.6683, 0.5742], ["C", 0.8338, 0.0025, 0.5739], ["C", 0.6668, 0.1692, 0.572], ["C", 0.834, 0.5013, 0.5726], ["C", 0.0, 0.8355, 0.5738], ["C", 0.9989, 0.3321, 0.5733], ["Si", 0.1665, 0.6667, 0.5333], ["Si", 0.3321, 0.0004, 0.5329], ["Si", 0.1665, 0.1666, 0.5336], ["Si", 0.3337, 0.5002, 0.5336], ["Si", 0.5, 0.8334, 0.5331], ["Si", 0.4997, 0.3339, 0.5333], ["Si", 0.6669, 0.6669, 0.5336], ["Si", 0.8337, 0.0005, 0.5335], ["Si", 0.6671, 0.1675, 0.5323], ["Si", 0.8334, 0.5002, 0.5326], ["Si", 0.9999, 0.834, 0.5335], ["Si", 0.9999, 0.3329, 0.5332], ["C", 0.1667, 0.5, 0.5197], ["C", 0.3333, 0.8333, 0.5197], ["C", 0.1667, 1.0, 0.5197], ["C", 0.3333, 0.3333, 0.5197], ["C", 0.5, 0.6667, 0.5197], ["C", 0.5, 0.1667, 0.5197], ["C", 0.6667, 0.5, 0.5197], ["C", 0.8333, 0.8333, 0.5197], ["C", 0.6667, 1.0, 0.5197], ["C", 0.8333, 0.3333, 0.5197], ["C", 0.0, 0.6667, 0.5197], ["C", 0.0, 0.1667, 0.5197], ["Si", 0.1667, 0.5, 0.4791], ["Si", 0.3333, 0.8333, 0.4791], ["Si", 0.1667, 1.0, 0.4791], ["Si", 0.3333, 0.3333, 0.4791], ["Si", 0.5, 0.6667, 0.4791], ["Si", 0.5, 0.1667, 0.4791], ["Si", 0.6667, 0.5, 0.4791], ["Si", 0.8333, 0.8333, 0.4791], ["Si", 0.6667, 1.0, 0.4791], ["Si", 0.8333, 0.3333, 0.4791], ["Si", 0.0, 0.6667, 0.4791], ["Si", 0.0, 0.1667, 0.4791], ["C", 0.1667, 0.6667, 0.4656], ["C", 0.3333, 0.0, 0.4656], ["C", 0.1667, 0.1667, 0.4656], ["C", 0.3333, 0.5, 0.4656], ["C", 0.5, 0.8333, 0.4656], ["C", 0.5, 0.3333, 0.4656], ["C", 0.6667, 0.6667, 0.4656], ["C", 0.8333, 0.0, 0.4656], ["C", 0.6667, 0.1667, 0.4656], ["C", 0.8333, 0.5, 0.4656], ["C", 0.0, 0.8333, 0.4656], ["C", 0.0, 0.3333, 0.4656], ["Si", 0.1667, 0.6667, 0.4252], ["Si", 0.3333, 0.0, 0.4252], ["Si", 0.1667, 0.1667, 0.4252], ["Si", 0.3333, 0.5, 0.4252], ["Si", 0.5, 0.8333, 0.4252], ["Si", 0.5, 0.3333, 0.4252], ["Si", 0.6667, 0.6667, 0.4252], ["Si", 0.8333, 0.0, 0.4252], ["Si", 0.6667, 0.1667, 0.4252], ["Si", 0.8333, 0.5, 0.4252], ["Si", 0.0, 0.8333, 0.4252], ["Si", 0.0, 0.3333, 0.4252], ["C", 1.0, 0.5, 0.4118], ["C", 0.1667, 0.8333, 0.4118], ["C", 0.0, 0.0, 0.4118], ["C", 0.1667, 0.3333, 0.4118], ["C", 0.3333, 0.6667, 0.4118], ["C", 0.3333, 0.1667, 0.4118], ["C", 0.5, 0.5, 0.4118], ["C", 0.6667, 0.8333, 0.4118], ["C", 0.5, 1.0, 0.4118], ["C", 0.6667, 0.3333, 0.4118], ["C", 0.8333, 0.6667, 0.4118], ["C", 0.8333, 0.1667, 0.4118], ["Si", 1.0, 0.5, 0.3713], ["Si", 0.1667, 0.8333, 0.3713], ["Si", 0.0, 0.0, 0.3713], ["Si", 0.1667, 0.3333, 0.3713], ["Si", 0.3333, 0.6667, 0.3713], ["Si", 0.3333, 0.1667, 0.3713], ["Si", 0.5, 0.5, 0.3713], ["Si", 0.6667, 0.8333, 0.3713], ["Si", 0.5, 1.0, 0.3713], ["Si", 0.6667, 0.3333, 0.3713], ["Si", 0.8333, 0.6667, 0.3713], ["Si", 0.8333, 0.1667, 0.3713], ["C", 0.1667, 0.6667, 0.3578], ["C", 0.3333, 0.0, 0.3578], ["C", 0.1667, 0.1667, 0.3578], ["C", 0.3333, 0.5, 0.3578], ["C", 0.5, 0.8333, 0.3578], ["C", 0.5, 0.3333, 0.3578], ["C", 0.6667, 0.6667, 0.3578], ["C", 0.8333, 0.0, 0.3578], ["C", 0.6667, 0.1667, 0.3578], ["C", 0.8333, 0.5, 0.3578], ["C", 0.0, 0.8333, 0.3578], ["C", 0.0, 0.3333, 0.3578], ["H", 0.1667, 0.6667, 0.3348], ["H", 0.3333, 0.0, 0.3348], ["H", 0.1667, 0.1667, 0.3348], ["H", 0.3333, 0.5, 0.3348], ["H", 0.5, 0.8333, 0.3348], ["H", 0.5, 0.3333, 0.3348], ["H", 0.6667, 0.6667, 0.3348], ["H", 0.8333, 0.0, 0.3348], ["H", 0.6667, 0.1667, 0.3348], ["H", 0.8333, 0.5, 0.3348], ["H", 0.0, 0.8333, 0.3348], ["H", 0.0, 0.3333, 0.3348], ["Si", 0.0012, 0.5068, 0.0007], ["Si", 0.1714, 0.8407, 0.9996], ["Si", 0.9989, 0.0042, 0.0016], ["Si", 0.1712, 0.3356, 0.0006], ["Si", 0.333, 0.6692, 0.9985], ["Si", 0.3305, 0.1691, 0.9986], ["Si", 0.5034, 0.5019, 0.9989], ["Si", 0.6676, 0.8399, 0.999], ["Si", 0.5029, 0.0023, 0.0001], ["Si", 0.6682, 0.3337, 0.9994], ["Si", 0.8361, 0.6671, 0.9998], ["Si", 0.8344, 0.1709, 0.0008], ["C", 0.1688, 0.6718, 0.013], ["C", 0.3368, 0.0059, 0.0129], ["C", 0.1677, 0.1691, 0.0138], ["C", 0.3365, 0.5035, 0.0126], ["C", 0.4996, 0.8342, 0.0128], ["C", 0.4997, 0.334, 0.0123], ["C", 0.6692, 0.6708, 0.0121], ["C", 0.8323, 0.0034, 0.0141], ["C", 0.6676, 0.1682, 0.0137], ["C", 0.8333, 0.5013, 0.0137], ["C", 0.0016, 0.8359, 0.013], ["C", 0.0037, 0.3384, 0.013], ["Si", 0.1673, 0.6678, 0.0538], ["Si", 0.3341, 0.0014, 0.0537], ["Si", 0.1673, 0.1673, 0.0542], ["Si", 0.3341, 0.5008, 0.0536], ["Si", 0.4998, 0.8332, 0.0536], ["Si", 0.4997, 0.3332, 0.0534], ["Si", 0.667, 0.6674, 0.0534], ["Si", 0.8326, 0.0003, 0.0542], ["Si", 0.6665, 0.1668, 0.0541], ["Si", 0.8331, 0.5003, 0.0541], ["Si", 0.0002, 0.8333, 0.0538], ["Si", 0.0007, 0.3343, 0.0539], ["C", 0.1667, 0.5, 0.0673], ["C", 0.3333, 0.8333, 0.0673], ["C", 0.1667, 1.0, 0.0673], ["C", 0.3333, 0.3333, 0.0673], ["C", 0.5, 0.6667, 0.0673], ["C", 0.5, 0.1667, 0.0673], ["C", 0.6667, 0.5, 0.0673], ["C", 0.8333, 0.8333, 0.0673], ["C", 0.6667, 1.0, 0.0673], ["C", 0.8333, 0.3333, 0.0673], ["C", 0.0, 0.6667, 0.0673], ["C", 0.0, 0.1667, 0.0673], ["Si", 0.1667, 0.5, 0.1079], ["Si", 0.3333, 0.8333, 0.1079], ["Si", 0.1667, 1.0, 0.1079], ["Si", 0.3333, 0.3333, 0.1079], ["Si", 0.5, 0.6667, 0.1079], ["Si", 0.5, 0.1667, 0.1079], ["Si", 0.6667, 0.5, 0.1079], ["Si", 0.8333, 0.8333, 0.1079], ["Si", 0.6667, 1.0, 0.1079], ["Si", 0.8333, 0.3333, 0.1079], ["Si", 0.0, 0.6667, 0.1079], ["Si", 0.0, 0.1667, 0.1079], ["C", 0.1667, 0.6667, 0.1214], ["C", 0.3333, 0.0, 0.1214], ["C", 0.1667, 0.1667, 0.1214], ["C", 0.3333, 0.5, 0.1214], ["C", 0.5, 0.8333, 0.1214], ["C", 0.5, 0.3333, 0.1214], ["C", 0.6667, 0.6667, 0.1214], ["C", 0.8333, 0.0, 0.1214], ["C", 0.6667, 0.1667, 0.1214], ["C", 0.8333, 0.5, 0.1214], ["C", 0.0, 0.8333, 0.1214], ["C", 0.0, 0.3333, 0.1214], ["Si", 0.1667, 0.6667, 0.1618], ["Si", 0.3333, 0.0, 0.1618], ["Si", 0.1667, 0.1667, 0.1618], ["Si", 0.3333, 0.5, 0.1618], ["Si", 0.5, 0.8333, 0.1618], ["Si", 0.5, 0.3333, 0.1618], ["Si", 0.6667, 0.6667, 0.1618], ["Si", 0.8333, 0.0, 0.1618], ["Si", 0.6667, 0.1667, 0.1618], ["Si", 0.8333, 0.5, 0.1618], ["Si", 0.0, 0.8333, 0.1618], ["Si", 0.0, 0.3333, 0.1618], ["C", 1.0, 0.5, 0.1752], ["C", 0.1667, 0.8333, 0.1752], ["C", 0.0, 0.0, 0.1752], ["C", 0.1667, 0.3333, 0.1752], ["C", 0.3333, 0.6667, 0.1752], ["C", 0.3333, 0.1667, 0.1752], ["C", 0.5, 0.5, 0.1752], ["C", 0.6667, 0.8333, 0.1752], ["C", 0.5, 1.0, 0.1752], ["C", 0.6667, 0.3333, 0.1752], ["C", 0.8333, 0.6667, 0.1752], ["C", 0.8333, 0.1667, 0.1752], ["Si", 1.0, 0.5, 0.2157], ["Si", 0.1667, 0.8333, 0.2157], ["Si", 0.0, 0.0, 0.2157], ["Si", 0.1667, 0.3333, 0.2157], ["Si", 0.3333, 0.6667, 0.2157], ["Si", 0.3333, 0.1667, 0.2157], ["Si", 0.5, 0.5, 0.2157], ["Si", 0.6667, 0.8333, 0.2157], ["Si", 0.5, 1.0, 0.2157], ["Si", 0.6667, 0.3333, 0.2157], ["Si", 0.8333, 0.6667, 0.2157], ["Si", 0.8333, 0.1667, 0.2157], ["C", 0.1667, 0.6667, 0.2292], ["C", 0.3333, 0.0, 0.2292], ["C", 0.1667, 0.1667, 0.2292], ["C", 0.3333, 0.5, 0.2292], ["C", 0.5, 0.8333, 0.2292], ["C", 0.5, 0.3333, 0.2292], ["C", 0.6667, 0.6667, 0.2292], ["C", 0.8333, 0.0, 0.2292], ["C", 0.6667, 0.1667, 0.2292], ["C", 0.8333, 0.5, 0.2292], ["C", 0.0, 0.8333, 0.2292], ["C", 0.0, 0.3333, 0.2292], ["H", 0.1667, 0.6667, 0.2522], ["H", 0.3333, 0.0, 0.2522], ["H", 0.1667, 0.1667, 0.2522], ["H", 0.3333, 0.5, 0.2522], ["H", 0.5, 0.8333, 0.2522], ["H", 0.5, 0.3333, 0.2522], ["H", 0.6667, 0.6667, 0.2522], ["H", 0.8333, 0.0, 0.2522], ["H", 0.6667, 0.1667, 0.2522], ["H", 0.8333, 0.5, 0.2522], ["H", 0.0, 0.8333, 0.2522], ["H", 0.0, 0.3333, 0.2522], ["O", 0.0006, 0.5118, 0.9652], ["Nd", 0.6866, 0.0608, 0.9268], ["O", 0.0115, 0.3102, 0.794], ["Nd", 0.4673, 0.5136, 0.8308], ["O", 0.5166, 0.7389, 0.6726], ["O", 0.5074, 0.5003, 0.9635], ["O", 0.359, 0.4584, 0.7474], ["Nd", 0.1305, 0.1439, 0.8178], ["O", 0.0996, 0.8007, 0.7332], ["O", 0.8822, 0.0073, 0.8289], ["Sc", 0.0293, 0.6655, 0.6454], ["O", 0.5385, 0.1808, 0.9141], ["O", 0.0797, 0.1892, 0.7447], ["O", 0.6766, 0.8572, 0.9636], ["O", 0.9342, 0.3366, 0.8571], ["O", 0.528, 0.9892, 0.6747], ["O", 0.1162, 0.6528, 0.8494], ["Nd", 0.0955, 0.6924, 0.927], ["O", 0.5094, 0.5098, 0.6239], ["Nd", 0.447, 0.12, 0.792], ["Nd", 0.9697, 0.3059, 0.6569], ["Nd", 0.8177, 0.0908, 0.7623], ["O", 0.0019, 0.0052, 0.6234], ["O", 0.7072, 0.2145, 0.7907], ["O", 0.4998, 0.0195, 0.619], ["Sc", 0.8652, 0.4, 0.7743], ["O", 0.2131, 0.3872, 0.8473], ["Sc", 0.1595, 0.407, 0.7617], ["Nd", 0.0098, 0.9531, 0.7228], ["O", 0.8827, 0.5751, 0.9016], ["Nd", 0.9826, 0.5639, 0.7122], ["Nd", 0.2418, 0.8887, 0.8556], ["O", 0.8141, 0.1721, 0.6218], ["O", 0.7936, 0.8874, 0.6989], ["O", 0.7087, 0.9877, 0.8819], ["Nd", 0.8595, 0.8875, 0.8752], ["Nd", 0.72, 0.6949, 0.6604], ["O", 0.4804, 0.0738, 0.8428], ["O", 0.1997, 0.9637, 0.8089], ["O", 0.8396, 0.1842, 0.9656], ["O", 0.9258, 0.6947, 0.6788], ["O", 0.6665, 0.8382, 0.622], ["Sc", 0.6125, 0.8949, 0.7036], ["O", 0.1442, 0.0528, 0.8609], ["O", 0.2712, 0.3064, 0.9069], ["O", 0.6737, 0.3326, 0.965], ["Nd", 0.3395, 0.5074, 0.6587], ["O", 0.9878, 0.4897, 0.621], ["O", 0.586, 0.4354, 0.8699], ["Sc", 0.3705, 0.0337, 0.9415], ["Sc", 0.1664, 0.1086, 0.6504], ["O", 0.9716, 0.1951, 0.916], ["Nd", 0.3243, 0.2763, 0.7161], ["O", 0.5071, 0.0013, 0.9646], ["O", 0.2819, 0.9107, 0.9064], ["O", 0.3914, 0.2886, 0.8174], ["Sc", 0.1219, 0.1371, 0.9345], ["Sc", 0.0969, 0.3375, 0.8845], ["Sc", 0.5057, 0.8599, 0.641], ["O", 0.682, 0.7065, 0.9138], ["Nd", 0.4037, 0.2158, 0.8768], ["O", 0.6229, 0.0582, 0.7302], ["Sc", 0.0184, 0.3529, 0.9468], ["O", 0.1966, 0.0284, 0.6866], ["O", 0.1133, 0.5582, 0.6728], ["O", 0.8418, 0.6648, 0.964], ["O", 0.3085, 0.1597, 0.9627], ["Sc", 0.6911, 0.2658, 0.719], ["Sc", 0.1004, 0.4757, 0.8258], ["O", 0.6329, 0.9126, 0.7994], ["O", 0.9899, 0.0094, 0.9669], ["O", 0.862, 0.863, 0.7662], ["O", 0.7846, 0.3327, 0.6801], ["Nd", 0.3546, 0.9595, 0.7186], ["O", 0.7482, 0.4537, 0.7439], ["O", 0.0905, 0.5497, 0.7549], ["O", 0.4971, 0.2081, 0.6998], ["O", 0.1658, 0.8333, 0.6222], ["O", 0.7738, 0.7036, 0.8382], ["O", 0.3299, 0.1117, 0.7486], ["O", 0.9383, 0.5354, 0.8066], ["Nd", 0.6117, 0.6016, 0.7404], ["O", 0.3384, 0.1731, 0.6234], ["O", 0.5274, 0.5014, 0.6918], ["O", 0.3277, 0.6644, 0.9634], ["Nd", 0.6703, 0.4629, 0.9278], ["O", 0.5778, 0.6398, 0.7895], ["Sc", 0.7626, 0.8185, 0.8041], ["Nd", 0.1154, 0.7551, 0.7815], ["Nd", 0.7245, 0.1064, 0.8386], ["O", 0.284, 0.581, 0.7998], ["O", 0.1678, 0.2665, 0.6758], ["Nd", 0.4003, 0.5641, 0.9299], ["O", 0.8844, 0.3001, 0.7367], ["O", 0.1474, 0.4949, 0.9135], ["O", 0.1726, 0.3294, 0.9646], ["O", 0.3412, 0.6769, 0.6221], ["O", 0.1874, 0.8562, 0.9646], ["O", 0.3602, 0.8749, 0.7706], ["O", 0.8476, 0.6575, 0.6219], ["Nd", 0.8402, 0.5249, 0.8536], ["Nd", 0.5639, 0.2089, 0.6531], ["O", 0.9996, 0.9351, 0.9163], ["Sc", 0.8305, 0.8243, 0.9441], ["Sc", 0.4556, 0.7549, 0.7786], ["O", 0.5326, 0.7695, 0.7381], ["O", 0.1643, 0.3354, 0.6221]]}, "structure_after_r2scan": {"lattice_angstrom": [[9.228, 5.328, 0.0], [-9.228, 5.328, 0.0], [0.0, 0.0, 46.684]], "sites_fractional": [["Si", 0.9981, 0.4948, 0.5869], ["Si", 0.1646, 0.8322, 0.5886], ["Si", 0.999, 0.0002, 0.5891], ["Si", 0.1655, 0.3333, 0.5875], ["Si", 0.3306, 0.6638, 0.5874], ["Si", 0.3322, 0.1644, 0.5893], ["Si", 0.5022, 0.5037, 0.5894], ["Si", 0.6683, 0.8334, 0.5882], ["Si", 0.4957, 0.9991, 0.5855], ["Si", 0.6669, 0.3339, 0.5786], ["Si", 0.8345, 0.6666, 0.5881], ["Si", 0.8292, 0.1663, 0.5881], ["C", 0.1644, 0.665, 0.5742], ["C", 0.3298, 0.9994, 0.5739], ["C", 0.1675, 0.1663, 0.5748], ["C", 0.3345, 0.4994, 0.5742], ["C", 0.4995, 0.8324, 0.5739], ["C", 0.4983, 0.3336, 0.5751], ["C", 0.6679, 0.6665, 0.5746], ["C", 0.8328, 0.001, 0.5747], ["C", 0.6643, 0.1655, 0.5725], ["C", 0.8342, 0.5006, 0.573], ["C", 0.9991, 0.8335, 0.5745], ["C", 0.9976, 0.3302, 0.5735], ["Si", 0.1665, 0.6664, 0.5336], ["Si", 0.3312, 0.9992, 0.5334], ["Si", 0.1665, 0.1658, 0.534], ["Si", 0.3339, 0.5003, 0.5337], ["Si", 0.4996, 0.8325, 0.5334], ["Si", 0.4985, 0.3332, 0.5328], ["Si", 0.6669, 0.6672, 0.5338], ["Si", 0.8339, 0.0003, 0.5339], ["Si", 0.6666, 0.166, 0.5319], ["Si", 0.8343, 0.5009, 0.5322], ["Si", 0.9997, 0.8338, 0.5339], ["Si", 1.0, 0.3324, 0.5333], ["C", 0.1667, 0.5, 0.5197], ["C", 0.3333, 0.8333, 0.5197], ["C", 0.1667, 1.0, 0.5197], ["C", 0.3333, 0.3333, 0.5197], ["C", 0.5, 0.6667, 0.5197], ["C", 0.5, 0.1667, 0.5197], ["C", 0.6667, 0.5, 0.5197], ["C", 0.8333, 0.8333, 0.5197], ["C", 0.6667, 1.0, 0.5197], ["C", 0.8333, 0.3333, 0.5197], ["C", 0.0, 0.6667, 0.5197], ["C", 0.0, 0.1667, 0.5197], ["Si", 0.1667, 0.5, 0.4791], ["Si", 0.3333, 0.8333, 0.4791], ["Si", 0.1667, 1.0, 0.4791], ["Si", 0.3333, 0.3333, 0.4791], ["Si", 0.5, 0.6667, 0.4791], ["Si", 0.5, 0.1667, 0.4791], ["Si", 0.6667, 0.5, 0.4791], ["Si", 0.8333, 0.8333, 0.4791], ["Si", 0.6667, 1.0, 0.4791], ["Si", 0.8333, 0.3333, 0.4791], ["Si", 0.0, 0.6667, 0.4791], ["Si", 0.0, 0.1667, 0.4791], ["C", 0.1667, 0.6667, 0.4656], ["C", 0.3333, 0.0, 0.4656], ["C", 0.1667, 0.1667, 0.4656], ["C", 0.3333, 0.5, 0.4656], ["C", 0.5, 0.8333, 0.4656], ["C", 0.5, 0.3333, 0.4656], ["C", 0.6667, 0.6667, 0.4656], ["C", 0.8333, 0.0, 0.4656], ["C", 0.6667, 0.1667, 0.4656], ["C", 0.8333, 0.5, 0.4656], ["C", 0.0, 0.8333, 0.4656], ["C", 0.0, 0.3333, 0.4656], ["Si", 0.1667, 0.6667, 0.4252], ["Si", 0.3333, 0.0, 0.4252], ["Si", 0.1667, 0.1667, 0.4252], ["Si", 0.3333, 0.5, 0.4252], ["Si", 0.5, 0.8333, 0.4252], ["Si", 0.5, 0.3333, 0.4252], ["Si", 0.6667, 0.6667, 0.4252], ["Si", 0.8333, 0.0, 0.4252], ["Si", 0.6667, 0.1667, 0.4252], ["Si", 0.8333, 0.5, 0.4252], ["Si", 0.0, 0.8333, 0.4252], ["Si", 0.0, 0.3333, 0.4252], ["C", 1.0, 0.5, 0.4118], ["C", 0.1667, 0.8333, 0.4118], ["C", 0.0, 0.0, 0.4118], ["C", 0.1667, 0.3333, 0.4118], ["C", 0.3333, 0.6667, 0.4118], ["C", 0.3333, 0.1667, 0.4118], ["C", 0.5, 0.5, 0.4118], ["C", 0.6667, 0.8333, 0.4118], ["C", 0.5, 1.0, 0.4118], ["C", 0.6667, 0.3333, 0.4118], ["C", 0.8333, 0.6667, 0.4118], ["C", 0.8333, 0.1667, 0.4118], ["Si", 1.0, 0.5, 0.3713], ["Si", 0.1667, 0.8333, 0.3713], ["Si", 0.0, 0.0, 0.3713], ["Si", 0.1667, 0.3333, 0.3713], ["Si", 0.3333, 0.6667, 0.3713], ["Si", 0.3333, 0.1667, 0.3713], ["Si", 0.5, 0.5, 0.3713], ["Si", 0.6667, 0.8333, 0.3713], ["Si", 0.5, 1.0, 0.3713], ["Si", 0.6667, 0.3333, 0.3713], ["Si", 0.8333, 0.6667, 0.3713], ["Si", 0.8333, 0.1667, 0.3713], ["C", 0.1667, 0.6667, 0.3578], ["C", 0.3333, 0.0, 0.3578], ["C", 0.1667, 0.1667, 0.3578], ["C", 0.3333, 0.5, 0.3578], ["C", 0.5, 0.8333, 0.3578], ["C", 0.5, 0.3333, 0.3578], ["C", 0.6667, 0.6667, 0.3578], ["C", 0.8333, 0.0, 0.3578], ["C", 0.6667, 0.1667, 0.3578], ["C", 0.8333, 0.5, 0.3578], ["C", 0.0, 0.8333, 0.3578], ["C", 0.0, 0.3333, 0.3578], ["H", 0.1667, 0.6667, 0.3348], ["H", 0.3333, 0.0, 0.3348], ["H", 0.1667, 0.1667, 0.3348], ["H", 0.3333, 0.5, 0.3348], ["H", 0.5, 0.8333, 0.3348], ["H", 0.5, 0.3333, 0.3348], ["H", 0.6667, 0.6667, 0.3348], ["H", 0.8333, 0.0, 0.3348], ["H", 0.6667, 0.1667, 0.3348], ["H", 0.8333, 0.5, 0.3348], ["H", 0.0, 0.8333, 0.3348], ["H", 0.0, 0.3333, 0.3348], ["Si", 0.0006, 0.5044, 0.0004], ["Si", 0.1694, 0.8351, 0.9991], ["Si", 0.9974, 0.9998, 0.0012], ["Si", 0.1705, 0.3322, 0.0004], ["Si", 0.333, 0.6658, 0.9984], ["Si", 0.3297, 0.1649, 0.9984], ["Si", 0.5027, 0.4977, 0.9991], ["Si", 0.6667, 0.8375, 0.9991], ["Si", 0.5023, 0.9989, 0.0002], ["Si", 0.6674, 0.331, 0.9993], ["Si", 0.8342, 0.6636, 0.9997], ["Si", 0.8328, 0.1676, 0.0009], ["C", 0.1685, 0.6686, 0.013], ["C", 0.3352, 0.0015, 0.0126], ["C", 0.1664, 0.1656, 0.0135], ["C", 0.3359, 0.5002, 0.0125], ["C", 0.4989, 0.8314, 0.013], ["C", 0.4987, 0.3304, 0.0125], ["C", 0.668, 0.6683, 0.0121], ["C", 0.8321, 0.0009, 0.0141], ["C", 0.6666, 0.1656, 0.0138], ["C", 0.8329, 0.4988, 0.0137], ["C", 0.0008, 0.8326, 0.0128], ["C", 0.0029, 0.3358, 0.0128], ["Si", 0.1672, 0.6673, 0.0535], ["Si", 0.3338, 0.0006, 0.0535], ["Si", 0.167, 0.1666, 0.0539], ["Si", 0.3339, 0.5002, 0.0534], ["Si", 0.4997, 0.8326, 0.0536], ["Si", 0.4994, 0.3323, 0.0533], ["Si", 0.6668, 0.6671, 0.0532], ["Si", 0.8325, 0.9999, 0.0541], ["Si", 0.6663, 0.1663, 0.0539], ["Si", 0.8331, 0.4998, 0.0539], ["Si", 0.0001, 0.8327, 0.0536], ["Si", 0.0006, 0.3339, 0.0537], ["C", 0.1667, 0.5, 0.0673], ["C", 0.3333, 0.8333, 0.0673], ["C", 0.1667, 1.0, 0.0673], ["C", 0.3333, 0.3333, 0.0673], ["C", 0.5, 0.6667, 0.0673], ["C", 0.5, 0.1667, 0.0673], ["C", 0.6667, 0.5, 0.0673], ["C", 0.8333, 0.8333, 0.0673], ["C", 0.6667, 1.0, 0.0673], ["C", 0.8333, 0.3333, 0.0673], ["C", 0.0, 0.6667, 0.0673], ["C", 0.0, 0.1667, 0.0673], ["Si", 0.1667, 0.5, 0.1079], ["Si", 0.3333, 0.8333, 0.1079], ["Si", 0.1667, 1.0, 0.1079], ["Si", 0.3333, 0.3333, 0.1079], ["Si", 0.5, 0.6667, 0.1079], ["Si", 0.5, 0.1667, 0.1079], ["Si", 0.6667, 0.5, 0.1079], ["Si", 0.8333, 0.8333, 0.1079], ["Si", 0.6667, 1.0, 0.1079], ["Si", 0.8333, 0.3333, 0.1079], ["Si", 0.0, 0.6667, 0.1079], ["Si", 0.0, 0.1667, 0.1079], ["C", 0.1667, 0.6667, 0.1214], ["C", 0.3333, 0.0, 0.1214], ["C", 0.1667, 0.1667, 0.1214], ["C", 0.3333, 0.5, 0.1214], ["C", 0.5, 0.8333, 0.1214], ["C", 0.5, 0.3333, 0.1214], ["C", 0.6667, 0.6667, 0.1214], ["C", 0.8333, 0.0, 0.1214], ["C", 0.6667, 0.1667, 0.1214], ["C", 0.8333, 0.5, 0.1214], ["C", 0.0, 0.8333, 0.1214], ["C", 0.0, 0.3333, 0.1214], ["Si", 0.1667, 0.6667, 0.1618], ["Si", 0.3333, 0.0, 0.1618], ["Si", 0.1667, 0.1667, 0.1618], ["Si", 0.3333, 0.5, 0.1618], ["Si", 0.5, 0.8333, 0.1618], ["Si", 0.5, 0.3333, 0.1618], ["Si", 0.6667, 0.6667, 0.1618], ["Si", 0.8333, 0.0, 0.1618], ["Si", 0.6667, 0.1667, 0.1618], ["Si", 0.8333, 0.5, 0.1618], ["Si", 0.0, 0.8333, 0.1618], ["Si", 0.0, 0.3333, 0.1618], ["C", 1.0, 0.5, 0.1752], ["C", 0.1667, 0.8333, 0.1752], ["C", 0.0, 0.0, 0.1752], ["C", 0.1667, 0.3333, 0.1752], ["C", 0.3333, 0.6667, 0.1752], ["C", 0.3333, 0.1667, 0.1752], ["C", 0.5, 0.5, 0.1752], ["C", 0.6667, 0.8333, 0.1752], ["C", 0.5, 1.0, 0.1752], ["C", 0.6667, 0.3333, 0.1752], ["C", 0.8333, 0.6667, 0.1752], ["C", 0.8333, 0.1667, 0.1752], ["Si", 1.0, 0.5, 0.2157], ["Si", 0.1667, 0.8333, 0.2157], ["Si", 0.0, 0.0, 0.2157], ["Si", 0.1667, 0.3333, 0.2157], ["Si", 0.3333, 0.6667, 0.2157], ["Si", 0.3333, 0.1667, 0.2157], ["Si", 0.5, 0.5, 0.2157], ["Si", 0.6667, 0.8333, 0.2157], ["Si", 0.5, 1.0, 0.2157], ["Si", 0.6667, 0.3333, 0.2157], ["Si", 0.8333, 0.6667, 0.2157], ["Si", 0.8333, 0.1667, 0.2157], ["C", 0.1667, 0.6667, 0.2292], ["C", 0.3333, 0.0, 0.2292], ["C", 0.1667, 0.1667, 0.2292], ["C", 0.3333, 0.5, 0.2292], ["C", 0.5, 0.8333, 0.2292], ["C", 0.5, 0.3333, 0.2292], ["C", 0.6667, 0.6667, 0.2292], ["C", 0.8333, 0.0, 0.2292], ["C", 0.6667, 0.1667, 0.2292], ["C", 0.8333, 0.5, 0.2292], ["C", 0.0, 0.8333, 0.2292], ["C", 0.0, 0.3333, 0.2292], ["H", 0.1667, 0.6667, 0.2522], ["H", 0.3333, 0.0, 0.2522], ["H", 0.1667, 0.1667, 0.2522], ["H", 0.3333, 0.5, 0.2522], ["H", 0.5, 0.8333, 0.2522], ["H", 0.5, 0.3333, 0.2522], ["H", 0.6667, 0.6667, 0.2522], ["H", 0.8333, 0.0, 0.2522], ["H", 0.6667, 0.1667, 0.2522], ["H", 0.8333, 0.5, 0.2522], ["H", 0.0, 0.8333, 0.2522], ["H", 0.0, 0.3333, 0.2522], ["O", 0.0036, 0.5096, 0.965], ["Nd", 0.6853, 0.0529, 0.9282], ["O", 0.0242, 0.2924, 0.7938], ["Nd", 0.479, 0.4816, 0.8364], ["O", 0.5051, 0.7163, 0.6726], ["O", 0.5068, 0.4907, 0.9639], ["O", 0.3278, 0.4181, 0.7473], ["Nd", 0.1345, 0.1149, 0.8211], ["O", 0.1034, 0.7809, 0.7342], ["O", 0.8813, 0.976, 0.8297], ["Sc", 0.0216, 0.6572, 0.6467], ["O", 0.5409, 0.1633, 0.9151], ["O", 0.0501, 0.1327, 0.7415], ["O", 0.6756, 0.8554, 0.9637], ["O", 0.9268, 0.31, 0.8566], ["O", 0.5089, 0.9627, 0.6766], ["O", 0.0964, 0.6183, 0.8579], ["Nd", 0.0956, 0.6789, 0.9259], ["O", 0.5089, 0.5048, 0.6244], ["Nd", 0.4475, 0.0976, 0.7942], ["Nd", 0.9748, 0.3045, 0.6556], ["Nd", 0.7991, 0.0527, 0.7628], ["O", 0.0031, 0.0042, 0.624], ["O", 0.7078, 0.1912, 0.7923], ["O", 0.499, 0.007, 0.62], ["Sc", 0.864, 0.3797, 0.7756], ["O", 0.2228, 0.3833, 0.8475], ["Sc", 0.1134, 0.3454, 0.7546], ["Nd", 0.984, 0.9055, 0.7219], ["O", 0.8781, 0.5655, 0.9034], ["Nd", 0.9768, 0.547, 0.7133], ["Nd", 0.2406, 0.8566, 0.8546], ["O", 0.8061, 0.1728, 0.6223], ["O", 0.7751, 0.8551, 0.6981], ["O", 0.7104, 0.9665, 0.8832], ["Nd", 0.8435, 0.8546, 0.8753], ["Nd", 0.7052, 0.6752, 0.6611], ["O", 0.4825, 0.043, 0.8447], ["O", 0.1978, 0.9373, 0.8092], ["O", 0.8378, 0.1781, 0.9657], ["O", 0.9135, 0.6778, 0.6809], ["O", 0.664, 0.829, 0.6232], ["Sc", 0.5965, 0.863, 0.7047], ["O", 0.1497, 0.0196, 0.8621], ["O", 0.2647, 0.2886, 0.9061], ["O", 0.6732, 0.3288, 0.965], ["Nd", 0.3356, 0.4891, 0.6575], ["O", 0.9818, 0.485, 0.6216], ["O", 0.5887, 0.4065, 0.873], ["Sc", 0.3643, 0.0186, 0.9418], ["Sc", 0.1649, 0.0906, 0.6515], ["O", 0.9688, 0.1903, 0.9162], ["Nd", 0.315, 0.2491, 0.7146], ["O", 0.5063, 0.9955, 0.9648], ["O", 0.2777, 0.9001, 0.9051], ["O", 0.3942, 0.2556, 0.8225], ["Sc", 0.1127, 0.1233, 0.9335], ["Sc", 0.0991, 0.3298, 0.8848], ["Sc", 0.4967, 0.8409, 0.6417], ["O", 0.6614, 0.6799, 0.9144], ["Nd", 0.4066, 0.1782, 0.8771], ["O", 0.6228, 0.0354, 0.7305], ["Sc", 0.0151, 0.346, 0.9469], ["O", 0.1892, 0.0139, 0.6894], ["O", 0.104, 0.5429, 0.6737], ["O", 0.8353, 0.6586, 0.9641], ["O", 0.3073, 0.1498, 0.9627], ["Sc", 0.6903, 0.2443, 0.7203], ["Sc", 0.1018, 0.4644, 0.8263], ["O", 0.6359, 0.8939, 0.801], ["O", 0.9856, 0.9986, 0.9665], ["O", 0.8349, 0.8288, 0.7653], ["O", 0.7849, 0.3078, 0.6815], ["Nd", 0.3542, 0.9532, 0.7215], ["O", 0.7522, 0.4343, 0.7444], ["O", 0.0825, 0.5222, 0.755], ["O", 0.4986, 0.1929, 0.7003], ["O", 0.1606, 0.828, 0.6236], ["O", 0.7562, 0.6655, 0.8396], ["O", 0.3595, 0.1223, 0.7507], ["O", 0.9442, 0.5188, 0.8081], ["Nd", 0.5781, 0.5646, 0.743], ["O", 0.3427, 0.1688, 0.6249], ["O", 0.5086, 0.4775, 0.6927], ["O", 0.3297, 0.6586, 0.9633], ["Nd", 0.6639, 0.4527, 0.9275], ["O", 0.5529, 0.6082, 0.7931], ["Sc", 0.7529, 0.7863, 0.8048], ["Nd", 0.1318, 0.7294, 0.7816], ["Nd", 0.7271, 0.0809, 0.8397], ["O", 0.2718, 0.6372, 0.8071], ["O", 0.1659, 0.2544, 0.6749], ["Nd", 0.3896, 0.5424, 0.9313], ["O", 0.8878, 0.2751, 0.7387], ["O", 0.1479, 0.4873, 0.914], ["O", 0.172, 0.3255, 0.9643], ["O", 0.3344, 0.6647, 0.6225], ["O", 0.1829, 0.8442, 0.9639], ["O", 0.3731, 0.8722, 0.7692], ["O", 0.8423, 0.6525, 0.6228], ["Nd", 0.8432, 0.4999, 0.8562], ["Nd", 0.5655, 0.1812, 0.6556], ["O", 0.9825, 0.9223, 0.9154], ["Sc", 0.8188, 0.8114, 0.9436], ["Sc", 0.4513, 0.7414, 0.7819], ["O", 0.5261, 0.7443, 0.7404], ["O", 0.1617, 0.3379, 0.622]]}, "definitions": "The barrier for holes is the channel's valence edge less the insulator's, and that for electrons is the insulator's conduction edge less the channel's. By our own rule, the glass's valence edge passes over one filled level for every 20 anions, which in oxides usually puts it 0.2 to 0.7 eV under the highest, and with nitrogen can put it further. Its conduction edge passes over up to as many empty levels that are spread over fewer than ten atoms.", "run_times": ["r²SCAN and HSE06 on the channel's crystal in our DFT code (8 atoms): 8 s on 16 vCPUs (Intel Xeon).", "melt, quench and vibrations of the glass with PET-MAD, 6 runs (100 atoms): 854 to 1,808 s each on 4 vCPUs (AMD EPYC, Intel Xeon).", "r²SCAN relaxation of the glass in our DFT code, 6 runs (100 atoms): 264 to 701 s each on 16 vCPUs (AMD EPYC, Intel Xeon).", "levels of the glass in our DFT code, once with HSE06 and twice with dielectric-dependent PBE0, 6 runs (100 atoms): 231 to 474 s each on 16 vCPUs (AMD EPYC, Intel Xeon).", "melt and quench of the insulator on the channel with PET-MAD, 10 runs (275 atoms): 754 to 4,986 s each on 16 vCPUs (AMD EPYC, Intel Xeon).", "r²SCAN relaxation of the stack in our DFT code, 10 runs (371 atoms): 276 to 831 s each on 16 vCPUs (AMD EPYC, Intel Xeon)."]}